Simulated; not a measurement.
{"formula": "MoCo2Ru", "space_group": "P4/mmm", "property": "electric field gradients and quadrupole couplings", "method": {"name": "r²SCAN", "program": "dft", "known_error": "In our tests on 74 crystals, none a known magnet or with a U, 83 quadrupole couplings lay typically 10% from the measured ones, but small ones can be far off, and in four salts with nearly degenerate d orbitals Fe's Mössbauer splittings were mostly 1.6 to 3 times too large."}, "notes": ["The gradients are for atoms at rest. Vzz is the tensor's principal value of largest size. A coupling is the size of eQVzz/h, for the isotope's tabulated quadrupole moment Q (Stone, IAEA, INDC(NDS)-0833, 2021).", "The gradients are those of the magnetic state, whose order, uneven filling of the orbitals or slight distortion can give a site a gradient or an asymmetry that the structure's symmetry forbids. Where it makes a site's atoms differ, the largest is given. An NQR line leaves out the hyperfine field of that order, which would split it.", "The remaining notes are on the crystal's structure and ground state.", "r²SCAN puts the magnetic metals Cr, Fe and Co too low in energy beside many of their compounds, so one that has been made can seem unstable, most of all where that element is among its competing phases.", "r²SCAN can give a metal moments that are too large, or that the real one lacks, and can choose the wrong order."], "caution": "Some of these results are doubtful; see the notes after them.", "structure": {"cell": {"a": 3.691, "c": 3.674}, "sites": [["Mo", "1a", 0, 0, 0], ["Co", "2e", 0, 0.5, 0.5], ["Ru", "1c", 0.5, 0.5, 0]], "relaxed_in": "r²SCAN", "starting_structure": "a calculated one from the Alexandria database"}, "values": {"sites": {"Mo": {"Vzz_1e21_V_per_m2": 0.71, "asymmetry": 0.0, "isotope": "95Mo", "quadrupole_coupling_size_MHz": 0.38, "highest_NQR_line_MHz": 0.114}, "Co": {"Vzz_1e21_V_per_m2": -1.11, "asymmetry": 0.88, "Vzz_axis": "along c", "isotope": "59Co", "quadrupole_coupling_size_MHz": 11.2, "highest_NQR_line_MHz": 2.21}, "Ru": {"Vzz_1e21_V_per_m2": -0.52, "asymmetry": 0.0, "isotope": "101Ru", "quadrupole_coupling_size_MHz": 5.77, "highest_NQR_line_MHz": 1.73}}}, "ground_state": {"method": "r²SCAN", "program": "dft", "energy_above_hull_meV_per_atom": 136, "magnetic_order": "antiferromagnetic"}, "notes_on_the_results": {"notes": ["By Löwdin's projections, Co's d orbitals hold 7.74 electrons, and dxy + dx²−y² − (dxz + dyz)/2 − dz² is +0.01, with z along the axis of Vzz. These counts move charge from anions to cations, so they compare only between sites with like neighbours, and to about 0.03 electron. A positive imbalance makes Vzz more positive, but uneven p orbitals, which aren't counted, often outweigh it.", "At Mo and Ru, a coarser mesh of k-points may change the gradient by up to a quarter, or by 0.04 × 10²¹ V/m² where it is small.", "Where the asymmetry is near 1, Vzz's sign and axis say little."]}, "run_times": {"this_property": ["r²SCAN single point with electric field gradients, 2 runs (4 atoms, spin-polarised): 1.7 min (19,800 k-points) and 1.8 min (7,680 k-points) on 16 vCPUs.", "r²SCAN single point (4 atoms, 4,056 k-points, spin-polarised): 26 s on 16 vCPUs (AMD EPYC).", "Together these used 62 vCPU-minutes."]}}